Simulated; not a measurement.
{"formula": "Li6CaI8", "space_group": "Fm-3m", "property": "electric field gradients and quadrupole couplings", "method": {"name": "r²SCAN+rVV10", "program": "dft", "known_error": "In our tests on 74 crystals, 83 quadrupole couplings of various elements lay typically 10% from the measured ones, and within 25% four times in five, though small ones can be far off."}, "notes": ["The gradients are for atoms at rest. Vzz is the tensor's principal value of largest size. A coupling is the size of eQVzz/h, for the isotope's tabulated quadrupole moment Q (Stone, IAEA, INDC(NDS)-0833, 2021). A site's number counts its element's sites in the structure's order.", "Spin–orbit coupling is left out, which can move the gradients at and beside I. In our tests it moved some heavy elements' by next to nothing, and Bi's in Bi₂Se₃ by over half.", "The remaining notes are on the crystal's structure and ground state.", "The gap of a halide in r²SCAN+rVV10 is typically 25 to 35% too narrow, by our tests.", "With spin–orbit coupling a gap in r²SCAN+rVV10 is usually too narrow, so it needn't be nearer the real one than the gap without."], "caution": "Some of these results are doubtful; see the notes after them.", "structure": {"cell": {"a": 12.057}, "sites": [["Li", "24d", 0, 0.25, 0.25], ["Ca", "4a", 0, 0, 0], ["I", "8c", 0.25, 0.25, 0.25], ["I", "24e", 0.2553, 0, 0]], "relaxed_in": "r²SCAN+rVV10", "starting_structure": "a calculated one from the Alexandria database"}, "values": {"sites": {"Li": {"Vzz_1e21_V_per_m2": -0.007, "asymmetry": 0.88, "isotope": "7Li", "quadrupole_coupling_size_MHz": 0.0067, "highest_NQR_line_MHz": 0.0037}, "Ca": {"Vzz_1e21_V_per_m2": 0.0}, "I1": {"Vzz_1e21_V_per_m2": 0.0}, "I2": {"Vzz_1e21_V_per_m2": -6.21, "asymmetry": 0.0, "Vzz_axis": "along ⟨100⟩ (towards a neighbouring Ca)", "isotope": "127I", "quadrupole_coupling_size_MHz": 103, "highest_NQR_line_MHz": 31.0}}}, "ground_state": {"method": "r²SCAN+rVV10", "program": "dft", "energy_above_hull_meV_per_atom": 8, "magnetic_order": "none"}, "notes_on_the_results": {"notes": ["By Löwdin's projections, I2's p orbital along the axis of Vzz holds 1.85 electrons, and the two across it 1.87 each on average. These counts move charge from anions to cations, so they compare only between sites with like neighbours, and to about 0.03 electron. In our tests an imbalance of under 0.2 electron followed the gradient poorly.", "Where the asymmetry is near 1, Vzz's sign and axis say little."]}, "run_times": {"this_property": ["r²SCAN+rVV10 single point with electric field gradients (15 atoms, 5×5×5 k-mesh): 9 s on 4 vCPUs (AMD EPYC).", "r²SCAN+rVV10 single point (15 atoms, 5×5×5 k-mesh): 12 s on 4 vCPUs (AMD EPYC).", "Together these used 84 vCPU-seconds."]}}